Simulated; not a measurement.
{"formula": "BaLaFe2O6", "space_group": "P4/mmm", "property": "relaxed structure and formation energy", "method": {"name": "r²SCAN", "program": "dft", "known_error": "On oxides and halides in our tests, it missed measured formation enthalpies by 0.07 eV per atom and volumes by 1% on average. Its competing phases and elements may have used any of our builds. Put on one zero, their energies agreed within 0.13 meV per atom in nine of ten, but about one magnetic run in fifty ended in another state."}, "notes": ["A learned potential took the relaxation's first steps, and DFT finished it. No distortion of lower symmetry was looked for, except any that an order of spins or orbitals brings, so the crystal may be unstable against one.", "The hull is built from a list of measured and predicted phases of these elements, in the same method. Most of those were relaxed by a learned potential and then loosely by DFT, which in a few left the potential's cell as it was.", "In our tests the cohesive energies of 22 transition metals missed by 0.4 eV per atom on average, and a compound carries its elements' errors in proportion.", "The states at the Fermi level are averaged over about 0.1 eV.", "A label such as O1 counts that element's sites, in the structure's order.", "Without a U, r²SCAN can turn an insulating oxide or halide with moments into a metal.", "r²SCAN can give a metal moments that are too large, or that the real one lacks, and can choose the wrong order."], "structure": {"cell": {"a": 3.939, "c": 7.775}, "sites": [["Ba", "1a", 0, 0, 0], ["La", "1b", 0, 0, 0.5], ["Fe", "2h", 0.5, 0.5, 0.2506], ["O", "1c", 0.5, 0.5, 0], ["O", "1d", 0.5, 0.5, 0.5], ["O", "4i", 0, 0.5, 0.2688]], "relaxed_in": "r²SCAN", "before_relaxation": {"source": "a guess, made by putting other elements into another crystal's structure, and relaxing or resizing it with learned potentials", "space_group": "P4/mmm", "cell": {"a": 3.92, "c": 7.809}, "sites": [["Ba", "1a", 0, 0, 0], ["La", "1b", 0, 0, 0.5], ["Fe", "2h", 0.5, 0.5, 0.2519], ["O", "1c", 0.5, 0.5, 0], ["O", "1d", 0.5, 0.5, 0.5], ["O", "4i", 0, 0.5, 0.2684]]}}, "values": {"formation_energy_eV_per_atom": -2.514, "energy_above_hull_meV_per_atom": 12, "cohesive_energy_eV_per_atom": 5.75, "band_gap_eV": 0.0, "states_at_fermi_level_per_eV_per_atom": 0.17, "unenhanced_sommerfeld_coefficient_mJ_per_K2_per_mol_of_atoms": 0.39, "density_g_per_cm3": 6.66, "volume_Å3_per_atom": 12.06, "magnetic_order": "antiferromagnetic", "kind_of_order_is_decided_in_this_method": true, "net_moment_μB_per_formula_unit": 0.0, "dimensions_of_bonding": 3, "is_polar": false, "nearest_neighbours_Å": {"Fe–O": 1.94, "La–O": 2.67, "Ba–O": 2.79}, "neighbours": {"Ba": "12 O (4 at 2.79 and 8 at 2.87 Å) [BaO₁₂ cuboctahedron]", "La": "12 O (8 at 2.67 and 4 at 2.79 Å) [LaO₁₂ cuboctahedron]", "Fe": "6 O (1 at 1.94, 1 at 1.95 and 4 at 1.97 Å) [FeO₆ octahedron, angles 86 to 94°]", "O1": "2 Fe at 1.95 Å (180° apart) and 4 Ba at 2.79 Å", "O2": "2 Fe at 1.94 Å (180° apart) and 4 La at 2.79 Å", "O3": "2 Fe at 1.97 Å (172° apart), 2 La at 2.67 Å and 2 Ba at 2.87 Å"}, "shortest_distances_of_other_pairs_Å": {"La–Fe": 3.39, "Ba–Fe": 3.4, "Fe–Fe": 3.88, "Ba–La": 3.89, "Ba–Ba": 3.94, "La–La": 3.94}, "lowest_mixture_of_other_formulas": [{"formula": "BaFeO3", "space_group": "R3m", "share_of_atoms": 0.5, "formation_energy_eV_per_atom": -2.263}, {"formula": "LaFeO3", "space_group": "Pnma", "share_of_atoms": 0.5, "formation_energy_eV_per_atom": -2.79, "structure_is_from": "the Materials Project"}], "energy_above_that_mixture_meV_per_atom": 12}, "notes_on_the_results": {"notes": ["Through its 12 O, Ba shares faces with 4 Ba, 2 La and 8 Fe, and corners with 4 Ba and 8 La. Through its 12 O, La shares faces with 2 Ba, 4 La and 8 Fe, and corners with 8 Ba and 4 La. Through its 6 O, Fe shares faces with 4 Ba and 4 La, and corners with 6 Fe (Fe–O–Fe 172 to 180°).", "The formation energy is relative to bcc Ba, double hcp La, ferromagnetic bcc Fe and O₂ molecules.", "Another structure of this formula, one from the Materials Project in space group Fm-3m, lies 41 meV per atom above the crystal.", "The relaxed crystal is itself among the listed phases, one built by analogy with a form of BaLaMn₂O₆.", "In its magnetic order, a distortion strains the crystal by up to 1.4% and shifts atoms by up to 0.02 Å, which is averaged out in the structure that is given. Before that averaging, Fe has 6 O (1 at 1.94, 3 at 1.95 and 2 at 2.00 Å).", "Its electrons could fill whole bands, but these overlap the next by at least 1.11 eV."]}, "run_times": {"relaxation_and_ground_state": ["The learned potential PET-OMat, first guess at the structure, which DFT may not use (10 atoms): 12 s on 4 vCPUs (AMD EPYC).", "r²SCAN single point, 12 runs: from 10 s (10 atoms, 216 k-points, light settings) to 43 s (20 atoms, 144 k-points, spin-polarised, light settings) on 4 vCPUs (Intel Xeon), summing to 5.0 min.", "r²SCAN single point, 9 runs (spin-polarised): from 5 s (20 atoms, 108 k-points, light settings) to 23 s (20 atoms, 400 k-points) on 16 vCPUs, summing to 1.9 min.", "r²SCAN relaxation, 6 runs (spin-polarised): from 6 s (10 atoms, 294 k-points, 6 steps) to 43 s (20 atoms, 196 k-points, 4 steps) on 16 vCPUs, summing to 2.6 min.", "r²SCAN single point with band energies (20 atoms, 400 k-points, bands at 164 k-points, spin-polarised): 45 s on 16 vCPUs (Intel Xeon).", "Together these used 1.7 vCPU-hours."]}}